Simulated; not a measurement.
{"formula": "V2Mo2O11", "space_group": "R-3m", "property": "dielectric response", "method": {"name": "r²SCAN perturbation theory for the field, and r²SCAN+rVV10 finite displacements for the vibrations, at 0 K", "program": "dft", "known_error": "In our tests against measurements, in r²SCAN, electronic permittivities over 5, in transition metals' compounds, were typically 16% too high (12 crystals)."}, "notes": ["In our tests on crystals that have gaps under 1.5 eV and no Pb or Bi, the electronic permittivity was up to 40% off.", "The indices and the reflectance, at normal incidence, hold well below the gap and above the vibrations, and the polarisability is by Clausius and Mossotti's relation. A single permittivity is a mean over directions, and the single index and the reflectance follow from the mean electronic permittivity. The principal indices are listed lowest first, and the birefringence is their spread.", "Tensors have x along a and y in the plane of a and b, and a Born tensor is that of the atom at its site's listed position, with a row for each direction of the field. An element's sites are numbered in the structure's order.", "The listed frequencies are harmonic, at Γ and transverse, with each degenerate set given once, and a negative one is imaginary. Stability away from Γ wasn't calculated."], "caution": "Some of these results are doubtful; see the notes after them.", "structure": {"cell": {"a": 5.393, "c": 24.456}, "sites": [["V", "6c", 0, 0, 0.1304], ["Mo", "6c", 0, 0, 0.387], ["O", "6c", 0, 0, 0.317], ["O", "9d", 0.5, 0, 0.5], ["O", "18h", 0.1559, 0.8441, 0.0795]], "relaxed_in": "r²SCAN+rVV10", "starting_structure": "a calculated one from the Open Quantum Materials Database"}, "values": {"static_permittivity": null, "electronic_permittivity": 7.39, "ionic_permittivity": null, "refractive_index": 2.72, "principal_refractive_indices": [2.457, 2.84, 2.84], "birefringence": 0.382, "reflectance_below_the_gap": 0.214, "electronic_polarisability_Å3_per_formula_unit": 33.4, "static_permittivity_tensor": null, "electronic_permittivity_tensor": [[8.06, 0, 0], [0, 8.06, 0], [0, 0, 6.04]], "born_charges_e": [{"site": "V", "mean": 11.37, "tensor": [[13.34, 0, 0], [0, 13.34, 0], [0, 0, 7.43]]}, {"site": "Mo", "mean": 5.78, "tensor": [[5.88, 0, 0], [0, 5.88, 0], [0, 0, 5.59]]}, {"site": "O1", "mean": -1.58, "tensor": [[-0.62, 0, 0], [0, -0.62, 0], [0, 0, -3.49]]}, {"site": "O2", "mean": -4.46, "tensor": [[-1.62, 0, 0], [0, -9.59, 3.75], [0, 2.43, -2.18]]}, {"site": "O3", "mean": -2.96, "tensor": [[-4.51, 1.92, 2.31], [1.92, -2.29, -1.33], [1.77, -1.02, -2.09]]}], "infrared_active_frequencies_cm-1": [-460, -69, 166, 242, 269, 286, 361, 402, 425, 437, 688, 766, 969, 1024], "permittivity_that_each_adds": null, "other_optical_frequencies_cm-1": [-22, 65, 122, 165, 183, 210, 323, 332, 361, 366, 482, 724, 938, 1028], "highest_polar_longitudinal_frequency_cm-1": 1035}, "ground_state": {"method": "r²SCAN+rVV10", "program": "dft", "energy_above_hull_meV_per_atom": 114, "magnetic_order": "none"}, "notes_on_the_results": {"notes": ["The least direct gap is only 0.96 eV in r²SCAN, whose gaps are usually too narrow, so the electronic permittivity and the figures that follow from it may be too large. In our tests r²SCAN's ε∞ was 7% above measurement in GaAs, but 29% in Cu₂O, whose band edge has d states.", "The static permittivity is too unsure to count as a result. A vibration at Γ is imaginary, at 460i cm⁻¹, so in r²SCAN+rVV10 the crystal would distort, unless zero-point motion or heat holds it. The ions' response holds only at a minimum. Moving the atoms along the vibration at 460i cm⁻¹ would lower the space group to Cm or C2, or further, depending on how its components are combined. From the electrons and the real vibrations alone, the static permittivity would be 17.9 in the plane of a and b and 14.6 along c, with a mean of 16.8.", "The lowest optical vibration's kinetic energy is 61% O and 39% V, and the highest one's 97% O.", "By site, the lowest vibration's kinetic energy is 59% O2 and 39% V.", "The structure's symmetry forbids piezoelectricity.", "The remaining notes are on the crystal's structure and ground state.", "At its size, the gap in r²SCAN+rVV10 is typically 20 to 40% too narrow, by our tests, and can be under half the real one."]}, "run_times": {"this_property": ["r²SCAN+rVV10 finite-difference Γ-point phonons with their ground state (15 atoms, 108 k-points): 87 s on 16 vCPUs (AMD EPYC).", "r²SCAN DFPT permittivity and Born charges with their ground state (15 atoms, 108 k-points, further k-points of its own for the field's response): 19 s on 16 vCPUs (AMD EPYC).", "Together these used 28 vCPU-minutes."]}}